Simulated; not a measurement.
{"formula": "SiC", "space_group": "F-43m", "property": "a dopant's or impurity's charge states, levels and formation energy", "of": {"defect": "V on Si's site"}, "series": ["Guests on Si's site in SiC (F-43m)", "V on Si's site in different crystals"], "results": {"r²SCAN": {"method": {"name": "r²SCAN supercell at one k-point, searched from several starting structures in PBEsol, corrected for its size, and set against HSE06's band edges, with the energies of the states that are stable or nearly so from a larger supercell of 144 atoms", "program": "VASP 6.6.1 for the supercells and the alignment of the band edges, and our DFT code for the host's permittivities, gap in HSE06 and competing phases, with our own scripts for the search, the relaxations and the size correction", "known_error": "As it's run here, against 45 measured levels of 3d metals on a site (19 in Si or Ge), this method was 0.21 eV off on average, or 17% of the gap (101% at worst), and mostly too high, where guessing mid-gap is 24% off. Any that it didn't find in the gap (8) count as at its edge. That missed our pass mark, since it often mistook the change from one guest to another. As it's run here, 30 levels of 3d metals were 0.19 eV from measured ones on average, or 22% of their mean depth, and mostly too high. Any that it didn't find in the gap (1) count as at its edge. The tests of the method as it's run here weren't blind: the calculation, and our rules for which values count, were refined after results on those cases had been seen, though nothing was fitted to them. With earlier builds and no larger supercell, a blind test passed our mark on 28 levels of Ti to Cu, nearly all in tetrahedral semiconductors, whose depths were 0.18 eV from measured ones on average (21% of the mean depth), though both in gaps of over 3.5 eV were 0.8 eV too high. Formation energies were checked only for 8 interstitial 3d metals in Si, and were 0.43 eV (16%) from measured ones on average, and mostly too low.", "formation_energies": "They are VASP's, all lowered by 0.08 eV, which is our DFT code's difference from it on single points at a charge of +1, each with its own elements. That is because VASP's PAW files here are lighter."}, "values": {"host_band_gap_in_HSE06_eV": 2.23, "stable_charges": [1, 0], "further_charges_may_be_stable": true, "transition_levels": [{"charges": "+1/0", "rests_on": "the carrier's orbital in the distorted cell without it, which avoids self-interaction", "above_valence_band_eV": 1.4, "below_conduction_band_eV": 0.83, "kind": "electron localised at the defect"}], "formation_energy_with_fermi_level_at_valence_band_top_eV": {"+1": 1.14, "0": 2.54, "-1": 5.05}, "formation_energy_with_fermi_level_in_mid_gap_eV": 2.25, "growth_for_these_energies": {"favours_the_defect": "most", "chemical_potentials_from_elements_at_0_K_eV": {"V": -1.21, "Si": -0.59}, "in_equilibrium_with": ["elemental C", "solid V₆C₅ from the Materials Project"]}, "unpaired_electrons": {"+1": 0, "0": 1}, "capture_of_a_carrier": {"charge_before": 0, "captures": "hole", "zero_phonon_line_eV": 1.4, "relaxation_energy_eV": 0.27, "mean_phonon_energy_meV": 90, "huang_rhys_factor": 3.0, "classical_barrier_to_nonradiative_capture_eV": 1.19, "emission_peak_if_radiative_eV": 1.13, "emission_width_at_300_K_eV": 0.38}}, "bader_charges": {"method": "Bader's partition of r²SCAN's density in our DFT code, on VASP's structures and spins, in units of e. They are usually much smaller than formal charges.", "by_the_cell's_charge": {"+1": {"guest": 1.71, "atom_that_it_replaces": 2.89, "nearest_neighbours": [{"element": "C", "count": 4, "mean_charge": -2.45, "in_the_perfect_crystal": -2.89}]}}}, "second_code": {"method": "Our DFT code repeated the stable states in r²SCAN as single points on VASP's structures and spins, with its own PAW files and its own energies of the elements. It then searched each for a lower electronic state, with the spin free and the atoms held. The structures, the band edges, any change in a larger supercell and any hydrogen-like estimate are taken from the first calculation, so those aren't checked. For a localised carrier only the closed shell at its structure was repeated, since its energy is taken from that.", "levels_above_valence_band": {"(+1/0)": {"VASP_eV": 1.4, "dft_eV": 1.43, "difference_as_percent_of_the_gap": 1.3}}, "formation_energy_from_the_elements_in_mid_gap": {"VASP_eV": 1.71, "dft_eV": 1.63, "difference_as_percent": -4.5}, "search_by_charge": {"+1": "It found no state more than 0.05 eV lower."}}}, "HSE06": {"method": {"name": "HSE06 supercell at one k-point, with the atoms relaxed from where r²SCAN left them after a search in PBEsol, and corrected for its size, with r²SCAN's changes of energy in a larger supercell of 144 atoms", "program": "Our DFT code, after the semilocal runs in VASP 6.6.1, with our own scripts for the search, the relaxations and the size correction", "known_error": "As it's run here, against 45 measured levels of 3d metals on a site (19 in Si or Ge), this method was 0.18 eV off on average, or 16% of the gap (101% at worst), where guessing mid-gap is 24% off. Any that it didn't find in the gap (7) count as at its edge. That missed our pass mark, since it often mistook the change from one guest to another. As it's run here, 30 levels of 3d metals were 0.18 eV from measured ones on average, or 21% of their mean depth. Any that it didn't find in the gap (5) count as at its edge. The tests of the method as it's run here weren't blind: the calculation, and our rules for which values count, were refined after results on those cases had been seen, though nothing was fitted to them."}, "values": {"host_band_gap_eV": 2.23, "stable_charges": [1, 0, -1], "further_charges_may_be_stable": true, "transition_levels": [{"charges": "+1/0", "above_valence_band_eV": 1.2, "below_conduction_band_eV": 1.03}, {"charges": "0/-1", "above_valence_band_eV": 2.06, "below_conduction_band_eV": 0.17}], "capture_of_a_carrier": {"charge_before": 0, "captures": "hole", "zero_phonon_line_eV": 1.2, "relaxation_energy_eV": 0.34, "mean_phonon_energy_meV": 92, "huang_rhys_factor": 3.7, "classical_barrier_to_nonradiative_capture_eV": 0.55, "emission_peak_if_radiative_eV": 0.86, "emission_width_at_300_K_eV": 0.43}}}, "DD-RSH-CAM": {"method": {"name": "DD-RSH-CAM supercell at one k-point, with the atoms relaxed from where r²SCAN left them after a search in PBEsol, and corrected for its size, with r²SCAN's changes of energy in a larger supercell of 144 atoms", "program": "Our DFT code, after the semilocal runs in VASP 6.6.1, with our own scripts for the search, the relaxations and the size correction", "known_error": "As it's run here, against 42 measured levels of 3d metals on a site (19 in Si or Ge), this method was 0.23 eV off on average, or 19% of the gap (89% at worst), where guessing mid-gap is 24% off. Any that it didn't find in the gap (7) count as at its edge. That missed our pass mark, since it often mistook the change from one guest to another. It gave no value for 3 more. As it's run here, 27 levels of 3d metals were 0.44 eV from measured ones on average, or 51% of their mean depth. We count that as a miss. Any that it didn't find in the gap (7) count as at its edge. It gave no value for 3 more, which may be the harder ones. The tests of the method as it's run here weren't blind: the calculation, and our rules for which values count, were refined after results on those cases had been seen, though nothing was fitted to them."}, "values": {"host_band_gap_eV": 2.44, "stable_charges": [1, 0, -1], "further_charges_may_be_stable": true, "transition_levels": [{"charges": "+1/0", "above_valence_band_eV": 1.1, "below_conduction_band_eV": 1.34}, {"charges": "0/-1", "above_valence_band_eV": 1.91, "below_conduction_band_eV": 0.53}], "capture_of_a_carrier": {"charge_before": 0, "captures": "hole", "zero_phonon_line_eV": 1.1, "relaxation_energy_eV": 0.36, "mean_phonon_energy_meV": 92, "huang_rhys_factor": 3.9, "classical_barrier_to_nonradiative_capture_eV": 0.38, "emission_peak_if_radiative_eV": 0.74, "emission_width_at_300_K_eV": 0.44}}}}, "agreement": "The functionals r²SCAN, HSE06 and DD-RSH-CAM agree that this defect can turn positive (a donor level), but not on whether it can also turn negative (an acceptor level): in r²SCAN it is stable at a charge of +1 and 0; in HSE06 and DD-RSH-CAM at +1, 0 and −1. A level counts here however deep it is, and needn't dope the crystal. Further charges may be stable in each. Of the levels that can be compared, (+1/0) differs most: r²SCAN, HSE06 and DD-RSH-CAM put it 63%, 54% and 45% of the way up their gaps, and differ by 18% of the gap. These results aren't independent: the hybrids start from r²SCAN's structures and spins, or from each other's, and try no other charge, and r²SCAN takes HSE06's band edges.", "formation_energy_from_the_elements_in_mid_gap": {"about": "The guest comes from its element at 0 K, and any atom that it replaces returns to its own, so no compound limits their chemical potentials. The Fermi level is in the middle of HSE06's gap, and each method has its own lowest charge there. The elements have r²SCAN's structures and magnetic orders in each method, but for weak moments and moves worth under 0.05 eV, and any change that r²SCAN found in a larger supercell is added in each. Unless it's noted otherwise, the r²SCAN and rev-vdW-DF2 values are VASP's, shifted by our DFT code's difference from it on single points in r²SCAN. The HSE06 value comes from the same code and supercells as its levels, with no dispersion forces. The rev-vdW-DF2 value comes from single points in VASP on r²SCAN's structures and spins, at each charge within 0.5 eV of the lowest in r²SCAN. HSE06's and rev-vdW-DF2's formation energies haven't been checked against measurements. HSE06's value rests on elemental V, and a hybrid is poorly suited to a metal with partly filled d bands.", "r²SCAN": {"program": "VASP, shifted towards our DFT code", "charge": 1, "energy_eV": 1.63}, "HSE06": {"program": "our DFT code", "charge": 1, "energy_eV": 1.71, "by_charge_with_fermi_level_at_valence_band_top_eV": {"+1": 0.6, "0": 1.8, "−1": 3.86}}, "rev-vdW-DF2": {"program": "VASP, shifted towards our DFT code", "charge": 1, "energy_eV": 1.83}, "agreement": {"on_the_sign": "they agree", "spread_eV": 0.2, "spread_as_percent_of_the_mean_size": 12}}, "explaining_quantities": {"about": "These are for the first supercell, and the charges that came out stable, except those whose energy is only an estimate. Each functional relaxes from the last one's structure, and stops once it's predicted to gain under 8 meV more (16 in r²SCAN, after its first step), so distances may be a few hundredths of an Å off its own minimum, or still the last one's. One k-point can split bonds that should be equal, by as much as 6% for a soft centre in a narrow gap, and so a splitting of that size doesn't show a real distortion. A guest's move off its site may be false too. Orbitals are Kohn–Sham ones at the supercell's one k-point, which misses the band edges, and count from that functional's own valence-band top with no correction for the cell's charge, so they aren't transition levels. The nearest atoms needn't all be bonded.", "host_band_edges_on_r²SCAN's_structure_with_the_mean_potentials_aligned": {"r²SCAN": {"valence_band_top_eV": 0.0, "conduction_band_bottom_eV": 1.72}, "HSE06": {"valence_band_top_eV": -0.49, "conduction_band_bottom_eV": 1.74}}, "host_static_permittivity_in_r²SCAN_principal_values": [9.9, 9.9, 9.9], "r²SCAN": {"moments_and_shares": "within VASP's atomic spheres", "nearest_atoms_of_the_replaced_atom_Å": {"C": [1.89, 1.89, 1.89, 1.89]}, "by_charge": {"+1": {"no_atom_moved_in_this_functional": true, "nearest_atoms_Å": {"C": [1.92, 1.92, 1.92, 1.92]}, "guest_off_its_site_Å": 0.0, "largest_move_of_a_host_atom_Å": 0.04, "the_cell's_moment_μB": 0, "highest_filled_orbital": {"eV": -0.27, "percent_on_the_guest": 3}, "lowest_empty_orbital": {"eV": 1.47, "percent_on_the_guest": 84}}, "0": {"nearest_atoms_Å": {"C": [1.96, 1.96, 1.96, 1.97]}, "guest_off_its_site_Å": 0.01, "largest_move_of_a_host_atom_Å": 0.08, "percent_of_the_trapped_carrier_on_the_guest": 86}}}, "HSE06": {"moments_and_shares": "Hirshfeld's and Voronoi's, in our DFT code", "nearest_atoms_of_the_replaced_atom_Å": {"C": [1.89, 1.89, 1.89, 1.89]}, "by_charge": {"+1": {"no_atom_moved_in_this_functional": true, "nearest_atoms_Å": {"C": [1.92, 1.92, 1.92, 1.92]}, "guest_off_its_site_Å": 0.0, "largest_move_of_a_host_atom_Å": 0.04, "the_cell's_moment_μB": 0, "highest_filled_orbital": {"eV": -0.29, "percent_on_the_guest": 1}, "lowest_empty_orbital": {"eV": 2.39, "percent_on_the_guest": 64}}, "0": {"nearest_atoms_Å": {"C": [1.96, 1.96, 1.96, 1.96]}, "guest_off_its_site_Å": 0.0, "largest_move_of_a_host_atom_Å": 0.08, "the_cell's_moment_μB": 1, "moment_on_the_guest_μB": 0.94, "highest_filled_orbital": {"eV": 0.32, "percent_on_the_guest": 59}, "lowest_empty_orbital": {"eV": 2.81, "percent_on_the_guest": 18}}, "-1": {"nearest_atoms_Å": {"C": [2.02, 2.02, 2.02, 2.02]}, "guest_off_its_site_Å": 0.0, "largest_move_of_a_host_atom_Å": 0.13, "the_cell's_moment_μB": 2, "moment_on_the_guest_μB": 1.75, "highest_filled_orbital": {"eV": 0.99, "percent_on_the_guest": 68}, "lowest_empty_orbital": {"eV": 2.95, "percent_on_the_guest": 6}}}}, "DD-RSH-CAM": {"moments_and_shares": "Hirshfeld's and Voronoi's, in our DFT code", "nearest_atoms_of_the_replaced_atom_Å": {"C": [1.89, 1.89, 1.89, 1.89]}, "by_charge": {"+1": {"nearest_atoms_Å": {"C": [1.9, 1.9, 1.9, 1.91]}, "guest_off_its_site_Å": 0.0, "largest_move_of_a_host_atom_Å": 0.03, "the_cell's_moment_μB": 0, "highest_filled_orbital": {"eV": -0.3, "percent_on_the_guest": 1}, "lowest_empty_orbital": {"eV": 2.95, "percent_on_the_guest": 30}}, "0": {"nearest_atoms_Å": {"C": [1.96, 1.96, 1.96, 1.96]}, "guest_off_its_site_Å": 0.0, "largest_move_of_a_host_atom_Å": 0.08, "the_cell's_moment_μB": 1, "moment_on_the_guest_μB": 1.0, "highest_filled_orbital": {"eV": -0.2, "percent_on_the_guest": 6}, "lowest_empty_orbital": {"eV": 3.06, "percent_on_the_guest": 10}}, "-1": {"nearest_atoms_Å": {"C": [2.02, 2.02, 2.02, 2.02]}, "guest_off_its_site_Å": 0.0, "largest_move_of_a_host_atom_Å": 0.14, "the_cell's_moment_μB": 2, "moment_on_the_guest_μB": 1.81, "highest_filled_orbital": {"eV": 0.17, "percent_on_the_guest": 51}, "lowest_empty_orbital": {"eV": 3.19, "percent_on_the_guest": 5}}}}}, "structure": {"host": {"relaxed_in": "r²SCAN", "relaxed_by": "our DFT code", "cell": {"a": 4.357}, "sites": [["Si", "4a", 0, 0, 0], ["C", "4c", 0.25, 0.25, 0.25]], "starting_structure": "a measured one from the Crystallography Open Database"}, "defect_in_r²SCAN": {"supercell_vectors_Å": [[0.0, -4.357, 8.713], [8.713, 0.0, 4.357], [-4.357, 8.713, 0.0]], "the_16_nearest_atoms_from_the_guest_by_charge_Å": {"+1": [["C", -1.11, 1.1, -1.11], ["C", -1.1, -1.11, 1.11], ["C", 1.1, -1.11, -1.1], ["C", 1.11, 1.11, 1.11], ["Si", -0.02, 2.19, 2.19], ["Si", 2.19, 0.01, -2.19], ["Si", 2.19, 2.19, -0.02], ["Si", -2.19, 0.01, 2.19], ["Si", 2.19, -0.02, 2.19], ["Si", -2.2, 2.19, 0.02], ["Si", 0.02, 2.19, -2.19], ["Si", -2.19, -0.02, -2.19], ["Si", 2.19, -2.2, 0.02], ["Si", -2.19, -2.2, -0.02], ["Si", 0.02, -2.2, 2.19], ["Si", -0.02, -2.2, -2.19]], "0": [["C", 1.13, -1.12, -1.14], ["C", -1.14, -1.11, 1.14], ["C", 1.14, 1.13, 1.14], ["C", -1.14, 1.13, -1.14], ["Si", 2.18, -2.18, 0.0], ["Si", -2.19, -2.18, 0.0], ["Si", 0.0, -2.18, 2.19], ["Si", -0.01, -2.18, -2.19], ["Si", 2.18, 2.19, 0.0], ["Si", 0.0, 2.19, 2.18], ["Si", -2.19, 2.19, 0.0], ["Si", 0.0, 2.19, -2.19], ["Si", 2.19, 0.0, 2.19], ["Si", 2.19, 0.01, -2.2], ["Si", -2.2, 0.01, 2.19], ["Si", -2.2, 0.0, -2.2]]}}}, "notes": {"on all the methods": ["Charges from +1 to −3 were calculated, in a supercell of 72 atoms whose images lie 9.7 Å apart. There, at one mean-value k-point, away from Γ, VASP relaxed 35 defect structures with PBEsol, and then, with r²SCAN, the best at each charge that the defect held. A relaxation stops, often at its first step in the second functional, once it is predicted to gain under 4 meV more in the first or 8 meV in the second (16 after its first step), and that gain is counted. One that runs out of steps may have up to 50 meV left. The size correction (after Kumagai and Oba) uses a static permittivity of 9.9. Of the structures in PBEsol, 12 began from random distortions, at charges of +1, 0 and −1. Where PBEsol left other forms near the best there, the lowest few were relaxed in r²SCAN too. That stage found no clearly lower state that is counted.", "Only the nearest neighbours are listed, so longer bonds may be left out.", "Every value leaves out spin–orbit coupling, which in r²SCAN hardly changes the host's gap.", "The host was relaxed with its symmetry kept. On a coarser k-mesh that both codes took, VASP's gap with the supercell's PAW files differs from our DFT code's in HSE06 by +0.004 eV (+0.2%), and in DD-RSH-CAM by +0.025 eV (+1.0%).", "DD-RSH-CAM's share of exact exchange comes from the electronic permittivity in r²SCAN, and wasn't made self-consistent. Fitted to the screening in the random-phase approximation on r²SCAN's bands, its inverse range is 1.45 Å⁻¹.", "The search can still miss a lower structure. In 91 settled defects of a random sample, twelve further random starting structures at each charge that they held lowered the least energy at some Fermi level by over 0.1 eV in 11, in r²SCAN's first supercell. The median of those falls was 0.4 eV (17% of the gap), and the largest 1.9 eV. Counting unstable charges too, 27 of 424 states fell by over 0.1 eV. This record's values include no such further random structures.", "To scale any error here, 0.1 eV is 4.5% of this crystal's gap in HSE06. The tests and other runs of ours that the methods' notes cite mostly used earlier builds of the programs."], "on r²SCAN": ["Aligned by the mean electrostatic potential, HSE06's valence-band top lies 0.49 eV below r²SCAN's, and its conduction-band bottom 0.01 eV above r²SCAN's, whose gap is 1.72 eV with the supercell's settings. Unless it is said below, a deep level stays put while those edges move, so its depth changes by that edge's shift.", "With r²SCAN, VASP also relaxed the states that are stable or nearly so in a larger supercell, of 144 atoms whose images lie 12.7 Å apart, and corrected them likewise. That changed their energies by −0.05 eV at +1, 0.00 eV at 0, +0.03 eV at 0 with the electron trapped and +0.02 eV at −1. The results include those changes, while the structures and the relaxation that follows a capture are the first cell's. Any other charge takes the change of the nearest one that was repeated without a trapped carrier. Counting from the valence-band top, the first cell alone gave (+1/0) at 1.32 eV.", "At the level (+1/0) the electron is localised on a single V (one with 4 C neighbours). Its energy is taken from the orbital that it fills, in the distorted cell with that orbital empty, since r²SCAN would spread it out, and moves with the conduction-band bottom from r²SCAN to HSE06. It isn't known whether the defect can turn negative, since no starting structure put a second electron into the first one's distortion.", "At a charge of +1, it has 4 C at 1.92 Å, where Si had 4 C at 1.89 Å. At a charge of 0 the defect has the localised electron. 86% of its orbital is on one V. The V's 4 bonds to C, of 1.92 Å, lengthen by 0.04 Å.", "At a charge of 0 the defect can capture a hole from the valence-band top, which frees 1.40 eV. The atoms then move, by 0.5 amu^½ Å in mass-weighted distance, and give 0.27 eV to phonons, so the emission peaks at 1.13 eV. Of that relaxation, 0.11 eV is the correction for the cell's size, mostly for the ions' polarisation beyond it. The motion and its forces are only those within the cell. By the forces that set off that motion, the phonons' mean energy is 90 meV, and so the Huang–Rhys factor is 3.0. That makes the band 0.37 eV wide at half its height in the cold, and 0.38 eV at 300 K. The two states' parabolas cross 1.2 eV up, which is the classical barrier to capture without light. Any error in HSE06's gap passes into these energies. Stiff modes rule the phonons' mean energy, so the Huang–Rhys factor is a lower bound. This isn't the light of a transition within V's own d or f shells, which wasn't calculated. In our tests of an earlier version of this method in GaN, emission peaks were 0.15 to 0.9 eV too low, or 4 to 26% of its gap.", "Where V has a partly filled d or f shell, its levels are less sure, since r²SCAN misplaces such a shell.", "The chemical potentials rest on energies at 0 K in r²SCAN, by our DFT code, of the elements, the host and any competing phases, each relaxed within its symmetry and searched for lower magnetic states in small cells. Those phases were picked from lists of known and predicted crystals by earlier calculations and learned potentials' estimates, so one may have been missed. Unmeasured cells that seem to be only the host with a little of the guest weren't counted."], "on HSE06": ["Our DFT code then relaxed the perfect cell and seven of the defect's structures in HSE06, on the same lattice. The perfect cell's atoms hardly moved. The valence-band top is the perfect cell's highest level, moved by HSE06's step from its k-point to the true top, and the gap of 2.2 eV is HSE06's by our DFT code.", "At each structure's end our DFT code searched for a lower electronic state, with the net spin free. The atoms were held in that search, so it can miss a state that is lower only once they have moved. For the states that count it found none more than 0.03 eV lower.", "With r²SCAN, VASP also relaxed the states that are stable or nearly so in a larger supercell, of 144 atoms whose images lie 12.7 Å apart, and corrected them likewise. That changed their energies by −0.05 eV at +1, +0.03 eV at 0 and +0.02 eV at −1. HSE06 wasn't run in that cell, and its energies at those charges are given the same changes. Any other charge takes the change of the nearest one that was repeated without a trapped carrier. Where its own electron is spread and not trapped, that state takes the change of the one without it.", "As the Fermi level rises through the gap, the defect's charge goes from +1 to 0, then −1. (+1/0) lies 1.20 eV above the valence-band top and 1.03 eV below the conduction-band bottom. (0/−1) lies 2.06 eV above the valence-band top and 0.17 eV below the conduction-band bottom.", "Counting from the valence-band top, the study from r²SCAN's energies, in the same gap, has (+1/0) at 1.40 eV. That study's energy at a charge of 0 isn't plain r²SCAN's, whose self-interaction tends to spread a carrier. The trapped electron's energy is taken from its orbital, as calculated in the same structure without that carrier.", "At a charge of +1, it has 4 C at 1.92 Å, where Si had 4 C at 1.89 Å. At a charge of 0, with one unpaired electron and 92% of the atoms' spin on one V, it has 4 C at 1.96 Å, where Si had 4 C at 1.89 Å. At a charge of −1, with two unpaired electrons and 88% of the atoms' spin on one V, it has 4 C at 2.02 Å, where Si had 4 C at 1.89 Å.", "In HSE06 some of the charge is in a band at a charge of −3, so that state is left out.", "The defect's own relaxation in HSE06 gained 0.00 eV at +1, 0.01 eV at 0 and 0.01 eV at −1. With self-interaction taken out, the study in r²SCAN traps an electron 0.83 eV from the conduction-band bottom, at a charge of 0. Methods can differ by half an eV or more on such a carrier, even on one structure.", "At a charge of 0 the defect can capture a hole from the valence-band top, which frees 1.20 eV. The atoms then move, by 0.5 amu^½ Å in mass-weighted distance, and give 0.34 eV to phonons, so the emission peaks at 0.86 eV. Of that relaxation, 0.11 eV is the correction for the cell's size, mostly for the ions' polarisation beyond it. The motion and its forces are only those within the cell. By the forces that set off that motion, the phonons' mean energy is 92 meV, and so the Huang–Rhys factor is 3.7. That makes the band 0.42 eV wide at half its height in the cold, and 0.43 eV at 300 K. The two states' parabolas cross 0.55 eV up, which is the classical barrier to capture without light. Any error in HSE06's gap passes into these energies. Stiff modes rule the phonons' mean energy, so the Huang–Rhys factor is a lower bound. This isn't the light of a transition within V's own d or f shells, which wasn't calculated. This hybrid's light, as it's calculated here, wasn't checked against measurement.", "Where V has a partly filled d or f shell, its levels are less sure, since its starting structures and spins come from semilocal functionals, and a hybrid too can misplace such a shell.", "These further numbers aren't settled. States at a charge of −2 and −3 aren't counted, since a carrier is held only weakly or loosely, and a distortion that wasn't calculated might trap it. If they are counted, then by HSE06's own states, at +1, 0, −1, −2 and −3, the uncounted state at a charge of −3 misses being stable by 2.52 eV, and the uncounted state at a charge of −2 misses being stable by 1.02 eV. The energy of so spread an electron depends on the cell. At its one k-point, the perfect crystal's lowest empty level lies 0.73 eV above the conduction-band bottom, and the electron gains up to 0.18 eV by exchange with itself.", "No starting structure put a second electron into the first one's distortion, so a state with two may lie lower than any here, which would deepen its level or add one."], "on DD-RSH-CAM": ["Our DFT code then relaxed the perfect cell and seven of the defect's structures in DD-RSH-CAM, on the same lattice. The perfect cell's atoms hardly moved. The valence-band top is the perfect cell's highest level, moved by DD-RSH-CAM's step from its k-point to the true top, and the gap of 2.4 eV is DD-RSH-CAM's by our DFT code. DD-RSH-CAM's share of exact exchange falls from 100% at short range to 15% at long range, which is the inverse of the crystal's electronic permittivity, and is half way between at 0.3 Å.", "At each structure's end our DFT code searched for a lower electronic state, with the net spin free. The atoms were held in that search, so it can miss a state that is lower only once they have moved. For the states that count it found none more than 0.03 eV lower.", "With r²SCAN, VASP also relaxed the states that are stable or nearly so in a larger supercell, of 144 atoms whose images lie 12.7 Å apart, and corrected them likewise. That changed their energies by −0.05 eV at +1, +0.03 eV at 0 and +0.02 eV at −1. DD-RSH-CAM wasn't run in that cell, and its energies at those charges are given the same changes. Any other charge takes the change of the nearest one that was repeated without a trapped carrier. Where its own electron is spread and not trapped, that state takes the change of the one without it.", "As the Fermi level rises through the gap, the defect's charge goes from +1 to 0, then −1. (+1/0) lies 1.10 eV above the valence-band top and 1.34 eV below the conduction-band bottom. (0/−1) lies 1.91 eV above the valence-band top and 0.53 eV below the conduction-band bottom.", "Counting from the valence-band top, the study from r²SCAN's energies, in HSE06's gap of 2.2 eV, has (+1/0) at 1.40 eV. That puts (+1/0) 0.83 eV below HSE06's conduction-band bottom. That study's energy at a charge of 0 isn't plain r²SCAN's, whose self-interaction tends to spread a carrier. The trapped electron's energy is taken from its orbital, as calculated in the same structure without that carrier.", "At a charge of +1, it has 4 C at 1.90 Å, where Si had 4 C at 1.89 Å. At a charge of 0, with one unpaired electron and 91% of the atoms' spin on one V, it has 4 C at 1.96 Å, where Si had 4 C at 1.89 Å. At a charge of −1, with two unpaired electrons and 90% of the atoms' spin on one V, it has 4 C at 2.02 Å, where Si had 4 C at 1.89 Å.", "In DD-RSH-CAM some of the charge is in a band at a charge of −2 and −3, so those are left out.", "The defect's own relaxation in DD-RSH-CAM gained 0.01 eV at +1, 0.01 eV at 0 and 0.01 eV at −1. With self-interaction taken out, the study in r²SCAN traps an electron 0.83 eV from the conduction-band bottom, at a charge of 0. Methods can differ by half an eV or more on such a carrier, even on one structure.", "At a charge of 0 the defect can capture a hole from the valence-band top, which frees 1.10 eV. The atoms then move, by 0.6 amu^½ Å in mass-weighted distance, and give 0.36 eV to phonons, so the emission peaks at 0.74 eV. Of that relaxation, 0.11 eV is the correction for the cell's size, mostly for the ions' polarisation beyond it. The motion and its forces are only those within the cell. By the forces that set off that motion, the phonons' mean energy is 92 meV, and so the Huang–Rhys factor is 3.9. That makes the band 0.43 eV wide at half its height in the cold, and 0.44 eV at 300 K. The two states' parabolas cross 0.38 eV up, which is the classical barrier to capture without light. Any error in DD-RSH-CAM's gap passes into these energies. Stiff modes rule the phonons' mean energy, so the Huang–Rhys factor is a lower bound. This isn't the light of a transition within V's own d or f shells, which wasn't calculated. This hybrid's light, as it's calculated here, wasn't checked against measurement.", "Where V has a partly filled d or f shell, its levels are less sure, since its starting structures and spins come from semilocal functionals, and a hybrid too can misplace such a shell.", "No starting structure put a second electron into the first one's distortion, so a state with two may lie lower than any here, which would deepen its level or add one."]}, "run_times": ["HSE06 single point, with a search for lower states, in our DFT code (72 atoms): 85 s on 8 vCPUs (AMD EPYC).", "HSE06 relaxation, with a search for lower states, in our DFT code (72 atoms): 34 s on 8 vCPUs (AMD EPYC).", "HSE06 band edges of the host in our DFT code (2 atoms): 5 s on 16 vCPUs (AMD EPYC).", "HSE06 relaxation, with a search for lower states, in our DFT code, 4 runs (72 atoms): 14 to 34 s each on one H200.", "HSE06 relaxation, with a search for lower states, in our DFT code, 3 runs (72 atoms): 16 to 25 s each on one H100.", "DD-RSH-CAM single point, with a search for lower states, in our DFT code (72 atoms): 107 s on 8 vCPUs (AMD EPYC).", "DD-RSH-CAM relaxation, with a search for lower states, in our DFT code (72 atoms): 48 s on 8 vCPUs (AMD EPYC).", "DD-RSH-CAM band edges of the host in our DFT code (2 atoms): 7 s on 16 vCPUs (AMD EPYC).", "DD-RSH-CAM relaxation, with a search for lower states, in our DFT code, 2 runs (72 atoms): 31 to 53 s each on one H100.", "DD-RSH-CAM relaxation, with a search for lower states, in our DFT code, 5 runs (72 atoms): 33 to 45 s each on one H200.", "HSE06 single point, with a search for lower states, in our DFT code (72 atoms): 15 s on one H100.", "DD-RSH-CAM single point, with a search for lower states, in our DFT code (72 atoms): 23 s on one H200.", "HSE06 single point of a reference in our DFT code, 2 runs (1 to 2 atoms): 7 to 11 s each on 8 vCPUs (AMD EPYC).", "r²SCAN single point, with a search for lower states, in our DFT code, 3 runs (72 atoms): 36 to 44 s each on 8 vCPUs (AMD EPYC).", "r²SCAN single point of a reference in our DFT code, 2 runs (1 to 2 atoms): 2 to 3 s each on 8 vCPUs (AMD EPYC)."]}